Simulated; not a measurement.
{"formula": "LaPt3Ge", "space_group": "P4mm", "property": "electric field gradients and quadrupole couplings", "method": {"name": "r²SCAN", "program": "dft", "known_error": "These runs use's own PAW data, which differ from the ground state's."}, "notes": ["The gradients are for atoms at rest. Vzz is the tensor's principal value of largest size. A coupling is the size of eQVzz/h, for the isotope's tabulated quadrupole moment Q (Stone, IAEA, INDC(NDS)-0833, 2021). A site's number counts its element's sites in the structure's order.", "Spin–orbit coupling is left out, which can move the gradients at and beside Pt. In our tests it moved some heavy elements' by next to nothing, and Bi's in Bi₂Se₃ by over half."], "caution": "Some of these results are doubtful; see the notes after them.", "structure": {"cell": {"a": 4.148, "c": 5.624}, "sites": [["La", "1a", 0, 0, 0], ["Pt", "1b", 0.5, 0.5, 0.1359], ["Pt", "2c", 0.5, 0, 0.4722], ["Ge", "1b", 0.5, 0.5, 0.7112]], "relaxed_in": "r²SCAN", "starting_structure": "a guess, made by putting other elements into another crystal's structure, and relaxing or resizing it with learned potentials"}, "values": {"sites": {"La": {"Vzz_1e21_V_per_m2": 2.5, "asymmetry": 0.0, "isotope": "139La", "quadrupole_coupling_size_MHz": 12.5, "highest_NQR_line_MHz": 2.67}, "Pt1": {"Vzz_1e21_V_per_m2": -26.3, "asymmetry": 0.0, "Vzz_axis": "along c (towards a neighbouring Ge)"}, "Pt2": {"Vzz_1e21_V_per_m2": -3.93, "asymmetry": 0.61, "Vzz_axis": "at right angles to c"}, "Ge": {"Vzz_1e21_V_per_m2": -4.32, "asymmetry": 0.0, "isotope": "73Ge", "quadrupole_coupling_size_MHz": 20.5, "highest_NQR_line_MHz": 3.42}}}, "ground_state": {"method": "r²SCAN", "program": "dft", "energy_above_hull_meV_per_atom": 0, "magnetic_order": "none"}, "notes_on_the_results": {"notes": ["By Löwdin's projections in the DFT code, Pt1's d orbitals hold 8.99 electrons, and dxy + dx²−y² − (dxz + dyz)/2 − dz² is +0.07, with z along the axis of Vzz; Pt2's d orbitals hold 9.01 electrons, and dxy + dx²−y² − (dxz + dyz)/2 − dz² is +0.15, with z along the axis of Vzz. These counts move charge from anions to cations, so they compare only between sites with like neighbours, and to about 0.03 electron. A positive imbalance makes Vzz more positive, but uneven p orbitals, which aren't counted, often outweigh it.", "The gradient at Pt1 and Pt2 is what is left of large parts that cancel.", "At La and Ge, a coarser mesh of k-points may change the gradient by up to a quarter, or by 0.04 × 10²¹ V/m² where it is small.", "We haven't compared a gradient at Pt1 and Pt2 with measurement, so the known error doesn't cover it."]}, "run_times": {"this_property": ["r²SCAN single point with electric field gradients (5 atoms, 3,920 k-points): 2.8 min on 4 vCPUs (Intel Xeon).", "r²SCAN single point with electric field gradients on a coarser k-mesh as a check (5 atoms, 1,936 k-points): 63 s on 4 vCPUs (Intel Xeon).", "r²SCAN single point (5 atoms, 864 k-points): 27 s on 4 vCPUs (AMD EPYC).", "Together these used 17 vCPU-minutes."]}}